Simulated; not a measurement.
{"formula": "Fe3Zn4", "space_group": "I4/mmm", "property": "relaxed structure and formation energy", "method": {"name": "r²SCAN", "program": "dft", "known_error": "On magnetic metals in our tests, it missed measured formation enthalpies by 0.08 eV per atom and volumes by 2% on average. Its competing phases and elements may have used any of our builds. Put on one zero, their energies agreed within 0.13 meV per atom in nine of ten, but about one magnetic run in fifty ended in another state."}, "notes": ["The hull is built from a list of measured and predicted phases of these elements, in the same method. Most of those were relaxed by a learned potential and then loosely by DFT, which in a few left the potential's cell as it was.", "In our tests the cohesive energies of 22 transition metals missed by 0.4 eV per atom on average, and a compound carries its elements' errors in proportion.", "The states at the Fermi level are averaged over about 0.1 eV.", "A label such as Fe1 counts that element's sites, in the structure's order.", "The formation energy is relative to ferromagnetic bcc Fe and hcp Zn.", "r²SCAN puts the magnetic metals Cr, Fe and Co too low in energy beside many of their compounds, so one that has been made can seem unstable, most of all where that element is among its competing phases. In our tests, the formation energies of CoSb, Co₂P, Zr₂Co, HfCo₂, FeGe, FeSi and Cr₃Si lay about 0.1 to 0.2 eV per atom above measured ones, but those of Pt's alloys with Cr or Fe (CrPt₃, FePt, FePt₃ and Fe₃Pt) lay about as far below.", "r²SCAN can give a metal moments that are too large, or that the real one lacks, and can choose the wrong order."], "caution": "Some of these results are doubtful; see the notes after them.", "values": {"formation_energy_eV_per_atom": 0.005, "energy_above_hull_meV_per_atom": 30, "cohesive_energy_eV_per_atom": 2.84, "band_gap_eV": 0.0, "states_at_fermi_level_per_eV_per_atom": 0.33, "unenhanced_sommerfeld_coefficient_mJ_per_K2_per_mol_of_atoms": 0.77, "density_g_per_cm3": 7.89, "volume_Å3_per_atom": 12.9, "magnetic_order": "ferromagnetic", "kind_of_order_is_decided_in_this_method": false, "net_moment_μB_per_formula_unit": 8.05, "dimensions_of_bonding": 3, "is_polar": false, "nearest_neighbours_Å": {"Fe–Fe": 2.57, "Zn–Zn": 2.57}, "neighbours": {"Fe1": "4 Fe at 2.57 Å and 8 Zn at 2.64 Å [cuboctahedron]", "Fe2": "8 Fe (4 at 2.57 and 4 at 2.66 Å) and 4 Zn at 2.64 Å [cuboctahedron]", "Zn1": "8 Zn (4 at 2.57 and 4 at 2.74 Å) and 4 Fe at 2.64 Å [cuboctahedron]", "Zn2": "8 Zn (4 at 2.57 and 4 at 2.74 Å) and 4 Fe at 2.64 Å [cuboctahedron]"}, "lowest_mixture_of_other_formulas": [{"formula": "Fe4Zn9", "space_group": "I-43m", "share_of_atoms": 0.825, "formation_energy_eV_per_atom": -0.031, "structure_is_from": "the Materials Project"}, {"formula": "Fe", "share_of_atoms": 0.175}], "energy_above_that_mixture_meV_per_atom": 30}, "structure": {"cell": {"a": 2.565, "c": 27.443}, "sites": [["Fe", "2a", 0, 0, 0], ["Fe", "4e", 0, 0, 0.2854], ["Zn", "4e", 0, 0, 0.1445], ["Zn", "4e", 0, 0, 0.4303]], "relaxed_in": "r²SCAN", "before_relaxation": {"source": "a calculated one from the Alexandria database", "space_group": "I4/mmm", "cell": {"a": 2.874, "c": 22.178}, "sites": [["Fe", "2a", 0, 0, 0], ["Fe", "4e", 0, 0, 0.2784], ["Zn", "4e", 0, 0, 0.1518], ["Zn", "4e", 0, 0, 0.4266]]}}, "notes_on_the_results": {"notes": ["DFT reaches this structure both by itself and after a learned potential has taken the relaxation's first steps. No distortion of lower symmetry was looked for, except any that an order of spins or orbitals brings, so the crystal may be unstable against one.", "The crystal's relaxation moved far from the starting structure.", "Another structure of this formula, one from OQMD in space group P6_3/m, lies 4 meV per atom above the crystal, which counts as a tie, and has nearly the same volume.", "The magnetic order is undecided, since the lowest states are too close to rank with confidence."]}, "run_times": {"relaxation_and_ground_state": ["The learned potential PET-OMat, first guess at the structure, which DFT may not use (7 atoms): 9 s on 4 vCPUs (AMD EPYC).", "r²SCAN single point, 27 runs: from 6 s (7 atoms, 121 k-points, spin-polarised) to 37 s (7 atoms, 968 k-points, spin-polarised) on 4 vCPUs, summing to 9.3 min.", "r²SCAN single point, 13 runs (14 atoms, spin-polarised): from 8 s (200 k-points, light settings) to 48 s (560 k-points) on 16 vCPUs, summing to 3.8 min.", "r²SCAN relaxation, 13 runs (spin-polarised): from 11 s (7 atoms, 400 k-points, 5 steps) to 2.0 min (14 atoms, 240 k-points, 16 steps) on 16 vCPUs (Intel Xeon), summing to 5.8 min.", "r²SCAN relaxation (7 atoms, 200 k-points, spin-polarised, 4 steps): 17 s on 4 vCPUs (Intel Xeon).", "r²SCAN relaxation, 5 runs (7 atoms, spin-polarised): from 43 s (400 k-points, 5 steps) to 2.0 min (1,152 k-points, 6 steps) on 16 vCPUs (Intel Xeon), summing to 6.7 min.", "r²SCAN single point (14 atoms, 200 k-points, spin-polarised, light settings): 29 s on 16 vCPUs (AMD EPYC).", "r²SCAN single point, 6 runs (7 atoms, spin-polarised): from 36 s (324 k-points, light settings) to 2.5 min (1,323 k-points) on 4 vCPUs (Intel Xeon), summing to 7.3 min.", "r²SCAN single point with band energies (7 atoms, 968 k-points, bands at 245 k-points, spin-polarised): 17 s on 16 vCPUs (Intel Xeon).", "Together these used 5.7 vCPU-hours."]}}